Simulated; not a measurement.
{"formula": "La8Ru2Ir3", "space_group": "C2/m", "property": "orbital make-up of the electronic states", "method": {"name": "r²SCAN, with Löwdin's projections of the states", "program": "our DFT code", "known_error": "In our tests on 61 crystals, our DFT code and VASP agreed within 0.05 eV on a centre and 1 point on a share nine times in ten, but another choice of orbitals often changes a share by 10 to 60% of itself, and typically moves a centre by 0.1 eV, or by 0.3 for an early metal's d and 0.7 for a metal's p."}, "notes": ["Our DFT code projects the states on free atoms' orbitals, made orthogonal by Löwdin's method, and our own script averages over energy, so counts and shares are approximate.", "A shell's centre is the mean energy of the middle 80% of its filled states, over all its element's atoms, and its marks are the means around their 10% and 90% points. Its count includes its share of the bonds, so a formally empty shell has one too.", "Energies are from the Fermi level, and states are counted down to −12 eV, or −17 for La 5d. A shell may have gaps between its marks, so its centre is a mean and needn't be a level. Weight in a distant band can pull a mark far out, and the centre too.", "Densities of states are of both spins, and are converged to about 5%, except beside narrow peaks and in dips. Those at the Fermi level are averaged over about 0.1 eV, so beside a steep edge they take in its tail.", "The rest of the states lies in shells that aren't named, such as most elements' outer s, or in no orbital, as between the atoms. Most metals' empty p shells aren't projected on, so their neighbours' counts and shares take in part of that weight.", "The d shell of La is wide enough to take in part of the neighbours' states, so its weight in the filled states and at the Fermi level can be too high.", "The f shell of La is empty in the free atom, so its count is mixed in from other states, and its weight in the filled states and at the Fermi level depends much on the projection.", "These states are calculated without spin–orbit coupling, which would split Ir 5d."], "structure": {"cell": {"a": 14.539, "b": 8.361, "c": 7.088, "beta": 111.4}, "sites": [["La", "4i", 0.1193, 0, 0.7472], ["La", "4i", 0.3716, 0, 0.2896], ["La", "8j", 0.1259, 0.2444, 0.2651], ["Ru", "4i", 0.263, 0, 0.5771], ["Ir", "2a", 0, 0, 0], ["Ir", "4h", 0, 0.2569, 0.5]], "relaxed_in": "r²SCAN", "starting_structure": "a calculated one from the Alexandria database"}, "values": {"filled_shells": {"La 5d": {"electrons_per_atom": 2.1, "centre_eV": -2.1, "lower_mark_eV": -3.4, "upper_mark_eV": -0.4}, "La 4f": {"electrons_per_atom": 0.2, "centre_eV": -1.88, "lower_mark_eV": -3.0, "upper_mark_eV": -0.6}, "Ru 4d": {"electrons_per_atom": 7.5, "centre_eV": -1.77, "lower_mark_eV": -2.6, "upper_mark_eV": -1.2}, "Ir 5d": {"electrons_per_atom": 8.0, "centre_eV": -2.6, "lower_mark_eV": -3.3, "upper_mark_eV": -1.8}}, "states_at_the_fermi_level_per_eV_per_atom": 0.53, "mean_states_per_eV_per_atom_in_ranges_from_the_fermi_level": {"−1.5 to 0 eV": 0.71, "−0.3 to 0 eV": 0.5, "0 to 0.3 eV": 0.58, "0 to 1.5 eV": 0.97}, "shares_at_the_fermi_level_percent": {"La 5d": 60, "Ru 4d": 7, "La 4f": 5, "Ir 5d": 4, "the rest": 24}, "states_at_the_fermi_level_per_eV_per_atom_of_its_element": {"La 5d": 0.52, "La 4f": 0.044, "Ru 4d": 0.23, "Ir 5d": 0.1}}, "ground_state": {"method": "r²SCAN", "program": "our DFT code", "energy_above_hull_meV_per_atom": 47, "magnetic_order": "none"}, "notes_on_the_results": {"notes": ["Within 1.5 eV of the Fermi level the density of states, per eV and atom and averaged over about 0.1 eV, is highest (1.68) at the lower end of that range. Within 1.5 eV of the Fermi level it is lowest (0.46) at −0.25 eV."]}, "run_times": {"this_property": ["Our DFT code, r²SCAN single point with density of states (13 atoms, 6×6×6 k-mesh, 10×10×10 k-mesh for the density of states): 1.9 min on 16 vCPUs (AMD EPYC)."]}}